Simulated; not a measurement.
{"formula": "BaSr5Au3", "space_group": "P2/m", "property": "plasma frequency and Fermi velocity", "method": {"name": "r²SCAN", "program": "The DFT code and BoltzTraP2 26.3.1", "known_error": "In our tests on 28 metals, its plasma frequencies missed the measured ones by 13% in the median and were mostly too high, most of all in the magnets Fe and FeSn, at 1.7 and 2.6 times the measured."}, "notes": ["BoltzTraP2 interpolated the bands from 4020 irreducible k-points. The sums over the Fermi surface are at 300 K, without spin–orbit coupling. The plasma frequency is Drude's, unscreened. All electrons are taken to have one mean free path λ, which isn't calculated. Correlations that make electrons heavier are left out."], "caution": "The crystal's structure or ground state is in some doubt; see the notes after the results.", "structure": {"cell": {"a": 7.34, "b": 4.611, "c": 22.801, "beta": 90.77}, "sites": [["Ba", "2m", 0.2692, 0, 0.2255], ["Sr", "2m", 0.2603, 0, 0.8919], ["Sr", "2m", 0.2807, 0, 0.5603], ["Sr", "2n", 0.2157, 0.5, 0.3968], ["Sr", "2n", 0.2343, 0.5, 0.7232], ["Sr", "2n", 0.2374, 0.5, 0.0551], ["Au", "1a", 0, 0, 0], ["Au", "1h", 0.5, 0.5, 0.5], ["Au", "2m", 0.0082, 0, 0.664], ["Au", "2n", 0.4878, 0.5, 0.8366]], "relaxed_in": "r²SCAN", "starting_structure": "a calculated one from the Alexandria database"}, "values": {"plasma_frequency_eV": 2.45, "rms_fermi_velocity_1e5_m_per_s": 4.07, "resistivity_times_mean_free_path_1e-16_ohm_m2": 35.4, "lowest_plasma_frequency_eV": 2.16, "highest_plasma_frequency_eV": 2.73, "resistivity_times_mean_free_path_along_best_axis_1e-16_ohm_m2": 30.2, "resistivity_times_mean_free_path_along_worst_axis_1e-16_ohm_m2": 41.4}, "ground_state": {"method": "r²SCAN", "program": "dft", "energy_above_hull_meV_per_atom": 3, "magnetic_order": "none"}, "notes_on_the_results": {"notes": ["The plasma frequency is 2.73 eV at 29° from [101], 2.43 at 26° from [10−1] and 2.16 along b, with a root mean square of 2.45. On their own k-mesh, these sums have 0.59 states per eV and atom at the Fermi level.", "The resistivity times λ is 30.2 × 10⁻¹⁶ Ω m² at 32° from the normal to the bc plane, 36.4 at 14° from [10−1] and 41.4 along b, with a harmonic mean of 35.4.", "The remaining notes are on the crystal's structure and ground state.", "The crystal's relaxation moved far from the starting structure."]}, "run_times": {"this_property": ["r²SCAN single point with band energies, 15 runs (18 atoms, 60 k-points): from 28 s (bands at 35 k-points) to 2.9 min (bands at 1,005 k-points) on 16 vCPUs, summing to 23 min.", "BoltzTraP2, band interpolation and Boltzmann transport, 5 runs (18 atoms): from 2 s (11 bands, 35 irreducible k-points) to 12 s (12 bands, 1,484 irreducible k-points) on 4 vCPUs (AMD EPYC), summing to 23 s.", "BoltzTraP2, band interpolation and Boltzmann transport (18 atoms, 12 bands, 4,020 irreducible k-points): 40 s on 32 vCPUs (Intel Xeon).", "Together these used 6.5 vCPU-hours."]}}